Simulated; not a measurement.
{"material": "amorphous SiO₂/largely crystalline HfO₂ with an oxide layer of 50% Al and 50% Ge", "family": "dipole layers between amorphous silica and largely crystalline hafnia", "design": {"dopant": "Ge", "codopant": "Al", "share": 50}, "added_cations_1e14_per_cm2": {"Al": 3.63, "Ge": 3.63}, "method": "Learned potentials made this structure. NEP89 quenched the two films, and PET-MAD relaxed them, and then, with every mass set to 25 u, melted the middle of the stack at 5000 K, held it at 3200 K for 4.5 ps, cooled it to 1400 K in 9 ps and then to 100 K, and relaxed it. r²SCAN at 500 eV (PAW, Γ point, dipole correction) then relaxed it for up to 12 steps, towards 0.12 eV/Å. Atoms tagged 0 stayed where the potentials put them, and those tagged 2 moved as one body. The undoped stacks' and crystalline oxides' values were calculated beforehand in the DFT code, with the same PAW files. A threshold shift is the vacuum step of a blank, which is the same stack with a layer of HfO₂, less this stack's.", "check_against_measurements": "This method missed its check: for six elements, differences between mean shifts were 0.32 V off, where 0.25 was allowed and predicting no change gives 0.44. That supports a large change's direction, and not its size. The other quantities are unchecked. Measured with Al alone, in other stacks: +40 mV for each 10¹⁴/cm² (Suarez-Segovia et al., IEEE Electron Device Letters), and +0.12 V for 0.56 nm of its oxide (Zheng et al., IEEE Transactions on Electron Devices, 2022). No measured shift was compared for Ge.", "limits": "There is no silicon channel, gate metal or fixed charge, and the layer was put at the interface by hand. The potentials have no explicit long-range electrostatics. PET-MAD's energies favour large dipoles more than r²SCAN's do, so it probably exaggerates differences between layers. The slab's free faces can set its gap. The melt's height is fixed by an assumed volume for each oxide, which the added thickness mostly repeats.", "note": "This is one small glass. Its step scatters from glass to glass by 0.6 to 1.2 V, depending on the layer, so only the mean of many is a prediction. A state's shares are as the DFT code divides it among the atoms, and another division would give other shares.", "zero_of_the_shifts": "The blank only adds HfO₂ to HfO₂, which should shift nothing, yet its vacuum step lies 0.26 ± 0.05 V from that of the stack with no layer, for an unknown cause. So the zero of these shifts is unsure by about that much, and those from the blank were mostly more negative than the measured ones.", "threshold_shift_of_all_cells_V": {"mean": 0.237, "standard_error": 0.084, "cells": 124, "mean_from_the_stack_with_no_layer": 0.502}, "r2SCAN": {"vacuum_step_hafnia_less_silica_eV": -3.038, "slab_gap_eV": 0.733, "highest_filled_state_shares": {"O": 0.93, "Si": 0.06, "Hf": 0.0, "Al": 0.0, "Ge": 0.0}, "lowest_empty_state_shares": {"O": 0.55, "Si": 0.04, "Hf": 0.05, "Al": 0.02, "Ge": 0.33}, "threshold_shift_V": 1.213, "largest_force_left_eV_per_angstrom": 0.457, "dopants": {"Al": {"effective_coordination_number": 4.11, "oxygen_bond_angstrom": 1.772, "share_of_its_oxygens_on_Si": 0.29, "share_of_its_oxygens_on_Hf": 0.43}, "Ge": {"effective_coordination_number": 3.9, "oxygen_bond_angstrom": 1.754, "share_of_its_oxygens_on_Si": 0.2, "share_of_its_oxygens_on_Hf": 0.53}}, "Si_O_Si_bridges": 44, "oxygens_on_one_Si": 8, "O_O_bonds": 0}, "structure_from_the_learned_potentials": {"cell_angstrom": [10.5, 10.5, 29.0], "elements": "O Si O O O O O O Si Si O O O Si O O O Si O O Si O O O Si Si O Si Si Si Si O O O O O O Si Si O Si O Si O O O O O Si Si O O O Si O O O Si O O Si O Si O O Si Si O O O O O Hf O O O Hf O O O O O O O O O Hf O Hf O O O O O O O Hf O O O O O Hf O Hf O O O Hf O Hf Hf Hf O O O Hf O Hf Hf O O O Hf Hf O Hf O Hf O O Hf O O O Hf O Hf Hf Hf O Hf O O Al O O O O O Al O Al Ge O O O O Ge Ge O O O Al O Ge", "tags": "1100001100011111010100011011000110001000100101011100010010010101011010002121112222112222121221221112211112122222121211112112212221221111121221111111111111111111111111", "positions_angstrom": [[9.379, 5.18, 12.639], [0.739, 1.239, 9.444], [7.84, 9.416, 5.796], [8.157, 5.403, 7.586], [1.144, 0.239, 6.043], [3.814, 4.537, 5.784], [8.003, 9.369, 10.191], [6.653, 0.909, 9.875], [5.002, 1.686, 6.319], [2.759, 5.348, 6.746], [5.724, 2.92, 5.573], [3.534, 9.561, 12.079], [5.534, 9.051, 10.569], [5.964, 9.562, 14.865], [6.872, 5.306, 11.872], [4.788, 7.08, 12.241], [7.448, 3.324, 9.094], [8.393, 5.684, 11.454], [1.737, 1.59, 8.165], [1.42, 0.2, 13.005], [8.158, 5.497, 5.958], [0.932, 2.723, 5.845], [3.029, 6.828, 6.165], [8.94, 5.151, 10.016], [9.031, 8.686, 11.281], [9.995, 9.21, 8.849], [10.261, 8.47, 10.271], [2.511, 0.332, 11.792], [6.322, 9.556, 6.362], [4.019, 7.942, 6.781], [8.679, 4.283, 8.636], [5.205, 5.716, 10.114], [8.358, 7.291, 11.643], [1.177, 5.092, 6.645], [6.14, 9.698, 7.98], [0.122, 8.522, 5.8], [9.874, 2.689, 16.988], [4.744, 5.787, 8.643], [5.435, 4.437, 6.027], [9.903, 0.354, 8.898], [5.295, 5.606, 11.71], [5.652, 0.36, 5.702], [0.051, 3.935, 6.423], [4.414, 4.347, 12.26], [9.838, 3.474, 7.818], [5.154, 2.894, 10.328], [8.956, 8.503, 7.836], [1.7, 0.263, 10.398], [0.116, 10.036, 13.717], [6.185, 2.308, 9.24], [4.578, 7.365, 8.217], [5.369, 8.294, 5.949], [9.338, 4.465, 5.469], [4.919, 8.709, 12.034], [8.583, 6.984, 5.558], [2.973, 9.179, 6.69], [0.226, 2.489, 10.273], [1.333, 9.26, 6.647], [5.412, 1.902, 7.864], [3.32, 1.75, 11.824], [9.041, 8.372, 6.214], [5.901, 9.146, 13.309], [1.845, 1.586, 6.546], [9.535, 9.471, 12.603], [5.596, 4.886, 7.59], [4.656, 2.72, 11.875], [6.563, 9.84, 9.589], [3.397, 1.702, 6.136], [0.636, 8.836, 14.707], [3.217, 5.222, 8.329], [0.969, 8.95, 8.204], [6.674, 5.241, 5.329], [6.445, 7.726, 23.245], [7.152, 3.899, 17.949], [10.401, 5.987, 23.618], [3.899, 6.357, 20.07], [8.088, 2.132, 17.954], [10.17, 3.48, 14.612], [2.343, 9.483, 23.666], [5.148, 9.475, 23.615], [2.662, 4.228, 21.842], [10.442, 4.239, 21.655], [3.936, 9.363, 20.056], [8.847, 5.445, 15.642], [2.344, 5.978, 23.66], [7.918, 0.729, 21.854], [6.444, 0.726, 23.242], [7.59, 9.48, 23.671], [0.079, 4.457, 19.582], [10.448, 0.73, 21.658], [6.725, 0.621, 17.791], [10.394, 2.49, 23.609], [2.668, 0.728, 21.85], [9.915, 8.257, 17.378], [5.198, 7.72, 21.657], [7.92, 7.733, 21.861], [2.7, 7.868, 19.238], [4.415, 4.056, 17.816], [6.664, 2.196, 19.711], [5.191, 4.225, 21.649], [2.338, 2.482, 23.66], [9.289, 0.371, 17.976], [5.382, 0.57, 19.466], [6.513, 9.38, 19.451], [2.857, 2.504, 17.853], [10.45, 7.744, 21.666], [2.862, 1.36, 15.885], [7.914, 4.234, 21.848], [3.782, 5.977, 22.132], [7.585, 2.48, 23.66], [9.032, 5.983, 22.145], [1.194, 4.232, 23.238], [0.395, 4.467, 16.403], [5.197, 0.722, 21.654], [1.505, 3.98, 18.354], [5.147, 5.971, 23.61], [5.725, 7.498, 19.617], [9.541, 2.554, 19.808], [10.029, 7.686, 19.432], [7.854, 9.447, 17.728], [5.143, 2.478, 23.607], [1.184, 6.494, 19.432], [0.88, 6.286, 15.83], [1.2, 7.733, 23.248], [1.194, 0.732, 23.243], [9.22, 5.97, 20.156], [3.783, 9.479, 22.137], [7.59, 5.976, 23.669], [9.028, 2.483, 22.135], [6.484, 5.693, 19.529], [10.4, 9.491, 23.629], [3.778, 2.479, 22.131], [4.187, 0.762, 17.873], [4.488, 9.099, 15.619], [6.189, 5.815, 16.279], [7.782, 5.711, 17.411], [1.616, 1.326, 18.777], [6.44, 4.227, 23.237], [0.09, 0.47, 19.525], [9.036, 9.483, 22.149], [2.668, 7.731, 21.853], [5.612, 3.894, 19.492], [4.018, 2.495, 19.892], [7.714, 7.51, 18.373], [3.826, 7.641, 16.422], [4.518, 7.702, 18.027], [4.866, 3.33, 15.28], [9.134, 9.413, 20.052], [7.358, 3.667, 13.909], [2.255, 8.23, 17.085], [9.422, 2.038, 15.392], [3.684, 6.087, 15.701], [4.206, 0.331, 16.191], [0.695, 7.948, 16.197], [1.108, 9.147, 19.529], [7.169, 9.097, 15.821], [5.595, 0.658, 15.109], [7.71, 2.036, 15.818], [2.904, 2.758, 14.613], [8.786, 4.535, 14.131], [9.722, 5.183, 17.938], [9.877, 0.606, 14.626], [2.252, 3.67, 16.081], [6.323, 2.393, 14.562], [5.627, 2.056, 12.94], [4.761, 4.832, 16.211]]}, "structure_after_r2SCAN": {"cell_angstrom": [10.5, 10.5, 29.0], "elements": "O Si O O O O O O Si Si O O O Si O O O Si O O Si O O O Si Si O Si Si Si Si O O O O O O Si Si O Si O Si O O O O O Si Si O O O Si O O O Si O O Si O Si O O Si Si O O O O O Hf O O O Hf O O O O O O O O O Hf O Hf O O O O O O O Hf O O O O O Hf O Hf O O O Hf O Hf Hf Hf O O O Hf O Hf Hf O O O Hf Hf O Hf O Hf O O Hf O O O Hf O Hf Hf Hf O Hf O O Al O O O O O Al O Al Ge O O O O Ge Ge O O O Al O Ge", "tags": "1100001100011111010100011011000110001000100101011100010010010101011010002121112222112222121221221112211112122222121211112112212221221111121221111111111111111111111111", "positions_angstrom": [[9.282, 4.816, 12.51], [0.708, 1.344, 9.447], [7.84, 9.416, 5.796], [8.157, 5.403, 7.586], [1.144, 0.239, 6.043], [3.814, 4.537, 5.784], [7.766, 9.154, 10.268], [6.718, 0.896, 9.861], [5.002, 1.686, 6.319], [2.759, 5.348, 6.746], [5.724, 2.92, 5.573], [3.47, 9.611, 12.201], [5.257, 9.138, 10.425], [5.903, 9.163, 14.602], [6.841, 5.438, 11.958], [4.561, 7.04, 12.073], [7.448, 3.324, 9.094], [8.392, 5.646, 11.447], [1.737, 1.59, 8.165], [1.194, 0.119, 12.941], [8.158, 5.497, 5.958], [0.932, 2.723, 5.845], [3.029, 6.828, 6.165], [8.874, 5.209, 9.98], [8.922, 8.658, 11.289], [9.995, 9.21, 8.849], [10.194, 8.559, 10.319], [2.36, 0.268, 11.859], [6.322, 9.556, 6.362], [4.019, 7.942, 6.781], [8.679, 4.283, 8.636], [5.259, 5.576, 10.092], [8.582, 7.194, 11.819], [1.177, 5.092, 6.645], [6.14, 9.698, 7.98], [0.122, 8.522, 5.8], [9.51, 2.552, 16.901], [4.744, 5.787, 8.643], [5.435, 4.437, 6.027], [9.903, 0.354, 8.898], [5.265, 5.605, 11.68], [5.652, 0.36, 5.702], [0.051, 3.935, 6.423], [4.506, 4.263, 12.284], [9.838, 3.474, 7.818], [5.008, 2.747, 10.267], [8.956, 8.503, 7.836], [1.883, 0.404, 10.374], [-0.03, 9.832, 13.658], [6.204, 2.277, 9.209], [4.578, 7.365, 8.217], [5.369, 8.294, 5.949], [9.338, 4.465, 5.469], [4.776, 8.668, 11.88], [8.583, 6.984, 5.558], [2.973, 9.179, 6.69], [0.213, 2.498, 10.344], [1.333, 9.26, 6.647], [5.412, 1.902, 7.864], [3.091, 1.889, 12.445], [9.041, 8.372, 6.214], [5.937, 8.915, 13.024], [1.845, 1.586, 6.546], [9.267, 9.573, 12.59], [5.596, 4.886, 7.59], [4.716, 2.686, 11.838], [6.468, 9.832, 9.57], [3.397, 1.702, 6.136], [0.56, 8.44, 14.287], [3.217, 5.222, 8.329], [0.969, 8.95, 8.204], [6.674, 5.241, 5.329], [6.118, 7.153, 22.776], [6.864, 3.414, 17.594], [10.075, 5.414, 23.149], [3.668, 5.74, 19.59], [7.733, 1.639, 17.772], [9.874, 2.958, 14.355], [2.017, 8.91, 23.196], [4.821, 8.902, 23.145], [2.335, 3.655, 21.372], [10.116, 3.666, 21.186], [3.659, 8.81, 19.579], [8.669, 4.984, 15.338], [2.017, 5.404, 23.19], [7.591, 0.156, 21.385], [6.117, 0.153, 22.772], [7.263, 8.907, 23.202], [-0.311, 3.798, 19.037], [10.122, 0.157, 21.189], [6.443, 0.086, 17.459], [10.067, 1.918, 23.14], [2.341, 0.155, 21.381], [9.733, 7.86, 16.949], [4.872, 7.147, 21.187], [7.594, 7.16, 21.391], [2.454, 7.272, 18.794], [4.158, 3.588, 17.322], [6.242, 1.708, 19.337], [4.864, 3.652, 21.179], [2.011, 1.909, 23.191], [9.042, -0.01, 17.599], [5.058, -0.011, 19.032], [6.247, 8.864, 19.113], [2.587, 2.072, 17.617], [10.124, 7.171, 21.196], [2.704, 0.74, 15.142], [7.588, 3.661, 21.379], [3.455, 5.404, 21.662], [7.258, 1.906, 23.191], [8.706, 5.41, 21.675], [0.867, 3.659, 22.769], [0.173, 4.157, 15.945], [4.87, 0.149, 21.184], [1.277, 3.604, 17.79], [4.82, 5.398, 23.141], [5.485, 6.978, 19.202], [9.091, 2.021, 19.465], [9.792, 7.005, 18.933], [7.687, 8.97, 17.479], [4.816, 1.905, 23.138], [0.975, 5.936, 19.058], [0.701, 5.912, 15.327], [0.873, 7.16, 22.779], [0.868, 0.159, 22.774], [8.913, 5.307, 19.688], [3.457, 8.906, 21.668], [7.263, 5.403, 23.2], [8.701, 1.91, 21.666], [6.266, 5.187, 19.138], [10.073, 8.918, 23.16], [3.452, 1.906, 21.661], [3.827, 0.292, 17.426], [4.393, 8.634, 15.25], [6.001, 5.298, 15.854], [7.562, 5.199, 17.069], [1.23, 0.956, 18.392], [6.113, 3.654, 22.767], [-0.145, -0.195, 19.117], [8.71, 8.91, 21.68], [2.342, 7.158, 21.384], [5.288, 3.47, 19.076], [3.615, 2.055, 19.405], [7.497, 6.997, 17.98], [3.639, 7.182, 15.988], [4.309, 7.132, 17.588], [4.565, 2.857, 14.786], [8.851, 8.806, 19.518], [7.011, 3.372, 13.708], [2.072, 7.775, 16.654], [9.255, 1.636, 15.362], [3.474, 5.641, 15.229], [4.009, -0.17, 15.778], [0.5, 7.555, 15.773], [0.868, 8.576, 19.074], [7.07, 8.646, 15.543], [5.462, 0.243, 14.84], [7.524, 1.572, 15.53], [2.923, 2.221, 14.261], [8.537, 4.059, 13.847], [9.624, 5.07, 17.524], [9.964, 0.184, 14.897], [1.967, 3.168, 15.347], [6.235, 1.905, 14.286], [5.606, 1.647, 12.628], [4.537, 4.404, 15.77]]}, "run_times": ["melt and quench of 2 cells with the learned potential PET-MAD, 64 runs (166 atoms): 2,075 to 5,449 s each on 4 vCPUs (AMD EPYC, Intel Xeon).", "r²SCAN relaxation, 128 runs (166 atoms): 101 to 726 s each on 16 vCPUs (AMD EPYC, Intel Xeon).", "HSE06 single point, 4 runs (166 atoms): 355 to 490 s each on 16 vCPUs (AMD EPYC)."]}